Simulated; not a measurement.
{"formula": "NiIr4ZnGa2", "space_group": "P4/mmm", "property": "magnetic ground state among collinear orders", "method": {"name": "r²SCAN", "program": "dft", "known_error": "On metals of V to Ni other than oxides and halides in our tests, it told rightly whether a magnet has a net moment or is an antiferromagnet in 82 of 96, made strong magnets' net moments 14% too large on average, and gave moments to 13 of 22 that have no magnetic order. Its competing phases and elements may have used any of our builds. Put on one zero, their energies agreed within 0.13 meV per atom in nine of ten, but about one magnetic run in fifty ended in another state."}, "notes": ["The moments are spins alone, and a site's is that within a sphere whose radius is about 0.4 of its atom's shortest bond.", "The values with spin–orbit coupling rest on a further run, with no atom moved and the spins started along c. All the others leave it out.", "Moments that are too large can reverse the polarisation's sign, as they do in iron.", "In our tests r²SCAN made most magnetic metals' net moments too large, a few by over half. A weak moment can be several times too large, and even a large one may not be real."], "caution": "Some of these results are doubtful; see the notes after them.", "values": {"magnetic_order": "ferromagnetic", "kind_of_order_is_decided_in_this_method": true, "net_moment_μB_per_formula_unit": 2.05, "magnetisation_T": 0.22, "site_moments_μB": {"Ni": 1.15, "Ir": 0.24}, "spin_polarisation_at_fermi_level_percent": -37, "with_spin_orbit": {"sizes_of_spin_moments_μB": {"Ni": 1.14, "Ir": 0.24}, "net_spin_moment_μB_per_formula_unit": 2.07}, "without_it_on_the_same_k_points": {"sizes_of_spin_moments_μB": {"Ni": 1.19, "Ir": 0.26}, "net_spin_moment_μB_per_formula_unit": 2.23}, "list_of_orders": [{"order": "parallel spins", "energy_meV_per_magnetic_atom": 0}, {"order": "spins opposed in none of the Ni–Ni pairs at 4.24 Å and half at 5.97 Å", "energy_meV_per_magnetic_atom": 21}, {"order": "spins opposed in none of the Ni–Ni pairs at 4.24 Å and all at 5.97 Å", "energy_meV_per_magnetic_atom": 23}, {"order": "spins opposed in all of the Ni–Ni pairs at 4.24 Å and none at 5.97 Å", "energy_meV_per_magnetic_atom": 43}]}, "structure": {"cell": {"a": 4.238, "c": 5.974}, "sites": [["Ni", "1a", 0, 0, 0], ["Ir", "4i", 0, 0.5, 0.2454], ["Zn", "1d", 0.5, 0.5, 0.5], ["Ga", "1b", 0, 0, 0.5], ["Ga", "1c", 0.5, 0.5, 0]], "relaxed_in": "r²SCAN", "starting_structure": "a calculated one from the Open Quantum Materials Database"}, "ground_state": {"method": "r²SCAN", "program": "dft", "energy_above_hull_meV_per_atom": 19}, "notes_on_the_results": {"notes": ["By their coarse meshes of k-points, the list's energies can be several meV off.", "The polarisation is averaged over about 0.1 eV, and is negative since it favours the minority spin.", "This is the lowest state found from eight collinear starts. The list's distances and energies, per Ni, are from rougher runs with fewer k-points, on the structure relaxed from parallel spins. With the two compared states relaxed and with the full k-points, the best other state (spins opposed in none of the pairs at 4.24 Å and all at 5.97 Å) lies 20 meV per Ni higher. The list leaves out further states, from +54 up."]}}